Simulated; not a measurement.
{"formula": "TlSrMn2Br8", "space_group": "P-3", "property": "relaxed structure and formation energy", "method": {"name": "r²SCAN+U+rVV10 (U = 1.7 eV on Mn)", "program": "our DFT code", "known_error": "On oxides and halides with a U in our tests, it missed measured formation enthalpies by 0.03 eV per atom and volumes by 2% on average. Its competing phases and elements may have used any of our builds. Put on one zero, their energies agreed within 0.13 meV per atom in nine of ten, but about one magnetic run in fifty ended in another state."}, "notes": ["A learned potential took the relaxation's first steps, and DFT finished it. No distortion of lower symmetry was looked for, except any that an order of spins or orbitals brings, so the crystal may be unstable against one.", "The values with spin–orbit coupling rest on a further run, with no atom moved and the spins started along c. All the others leave it out. In our tests on six compounds, our DFT code and VASP differed by 0.01 eV per atom on average in the coupling's effect on the formation energy.", "The hull is built from a list of measured and predicted phases of these elements, in the same method. Most of those were relaxed by a learned potential and then loosely by DFT, which in a few left the potential's cell as it was.", "The energies of the metals with a U, and of O₂, F₂ and Cl₂, each have a shift that is fitted to measured formation enthalpies.", "The states at the Fermi level are averaged over about 0.1 eV.", "A label such as Br1 counts that element's sites, in the structure's order.", "Our list of phases has no other structure of this formula, so none was compared.", "r²SCAN+U+rVV10 can choose the wrong magnetic order, or give one to a crystal that really has none."], "caution": "Some of these results are doubtful; see the notes after them.", "values": {"formation_energy_eV_per_atom": -1.251, "energy_above_hull_meV_per_atom": 166, "band_gap_eV": 0.0, "states_at_fermi_level_per_eV_per_atom": 0.81, "unenhanced_sommerfeld_coefficient_mJ_per_K2_per_mol_of_atoms": 1.91, "density_g_per_cm3": 4.29, "volume_Å3_per_atom": 33.55, "magnetic_order": "ferromagnetic", "kind_of_order_is_decided_in_this_method": false, "net_moment_μB_per_formula_unit": 9.0, "formation_energy_with_spin_orbit_eV_per_atom": -1.235, "band_gap_with_spin_orbit_eV": 0.0, "states_at_fermi_level_with_spin_orbit_per_eV_per_atom": 0.68, "dimensions_of_bonding": 3, "is_polar": false, "nearest_neighbours_Å": {"Mn–Br": 2.44, "Sr–Br": 3.01, "Tl–Br": 3.86}, "neighbours": {"Tl": "12 Br (6 at 3.86 and 6 at 3.91 Å) [TlBr₁₂ cuboctahedron]", "Sr": "6 Br at 3.01 Å [SrBr₆ octahedron, angles 82 to 98°]", "Mn": "4 Br (1 at 2.44 and 3 at 2.47 Å) [MnBr₄ tetrahedron]", "Br1": "1 Mn at 2.44 Å and 3 Tl at 3.91 Å", "Br2": "1 Mn at 2.47 Å, 1 Sr at 3.01 Å and 1 Tl at 3.86 Å"}, "lowest_mixture_of_other_formulas": [{"formula": "MnBr2", "space_group": "P-3m1", "share_of_atoms": 0.5, "formation_energy_eV_per_atom": -1.259, "structure_is_from": "the Materials Project"}, {"formula": "TlSr2Br5", "space_group": "P2_1/c", "share_of_atoms": 0.333, "formation_energy_eV_per_atom": -2.073, "structure_is_from": "the Materials Project"}, {"formula": "TlBr3", "space_group": "C2/m", "share_of_atoms": 0.167, "formation_energy_eV_per_atom": -0.577, "structure_is_by_analogy": true}], "energy_above_that_mixture_meV_per_atom": 166}, "structure": {"cell": {"a": 6.768, "c": 10.149}, "sites": [["Tl", "1a", 0, 0, 0], ["Sr", "1b", 0, 0, 0.5], ["Mn", "2d", "1/3", "2/3", 0.2333], ["Br", "2d", "1/3", "2/3", -0.007], ["Br", "6g", 0.0219, 0.3476, 0.6937]], "relaxed_in": "r²SCAN+U+rVV10 (U = 1.7 eV on Mn)", "before_relaxation": {"source": "a calculated one from the Alexandria database", "space_group": "P-3", "cell": {"a": 7.074, "c": 10.105}, "sites": [["Tl", "1a", 0, 0, 0], ["Sr", "1b", 0, 0, 0.5], ["Mn", "2d", "1/3", "2/3", 0.2403], ["Br", "2d", "1/3", "2/3", 0.005], ["Br", "6g", 0.0018, 0.3342, 0.6943]]}}, "notes_on_the_results": {"notes": ["Through its 12 Br, Tl shares faces with 2 Sr, and edges with 6 Tl and 6 Mn. Through its 6 Br, Sr shares faces with 2 Tl, and corners with 6 Mn. Through its 4 Br, Mn shares edges with 3 Tl, and corners with 3 Sr.", "The formation energy is relative to hcp Tl, fcc Sr (ferromagnetic in r²SCAN+rVV10, unlike the real metal; the moments lower that metal by about 8 meV per Sr atom), Mn's fitted energy and solid Br₂.", "The magnetic order is undecided, since the lowest states are too close to rank with confidence.", "Occupations of the d shells' natural orbitals, out of 1 for each spin, with U = 1.7 eV on Mn: Mn, majority 1.00 × 2, 0.98, 0.97 × 2 and minority 0.09 × 3, 0.04 × 2.", "The electrons with a U may settle in several states, and this is the lowest that a search found in this cell.", "Its Fermi level lies about 0.1 eV below a gap of about 3.9 eV, with 1 hole between them for every 12 atoms.", "The crystal comes out as a metal with its U, which suits insulators: a U favours moments, and an order of charges or orbitals that would open a gap can be missed."]}, "run_times": {"relaxation_and_ground_state": ["The learned potential PET-OMat, first guess at the structure, which DFT may not use (12 atoms): 8 s on 4 vCPUs (AMD EPYC).", "Our DFT code, r²SCAN+U+rVV10 single point, 5 runs (12 atoms, spin-polarised): from 17 s (18 k-points, light settings) to 25 s (48 k-points, light settings) on 4 vCPUs (Intel Xeon), summing to 1.8 min.", "Our DFT code, r²SCAN+U+rVV10 single point, 14 runs (spin-polarised, light settings): from 6 s (24 atoms, 50 k-points) to 1.7 min (48 atoms, 48 k-points) on 16 vCPUs, summing to 6.3 min.", "Our DFT code, r²SCAN+U+rVV10 search for the lowest filling of the orbitals, 2 runs (12 atoms, 9 k-points, spin-polarised, light settings): 30 to 38 s each on 4 vCPUs (Intel Xeon).", "Our DFT code, r²SCAN+U+rVV10 relaxation, 3 runs (spin-polarised): from 36 s (12 atoms, 81 k-points, 9 steps) to 77 s (24 atoms, 144 k-points, 5 steps) on 16 vCPUs (Intel Xeon), summing to 2.6 min.", "Our DFT code, r²SCAN+U+rVV10 single point with band energies, 2 runs (12 atoms, 288 k-points, spin-polarised): 49 s (bands at 116 k-points) and 55 s (bands at 44 k-points) on 16 vCPUs (Intel Xeon).", "Our DFT code, r²SCAN+U+rVV10 single point with density of states (12 atoms, 48 k-points, 384-point k-mesh for the density of states, spin-polarised): 17 s on 16 vCPUs (Intel Xeon).", "Our DFT code, r²SCAN+U+rVV10+SOC single point with density of states (12 atoms, 48 k-points, 384-point k-mesh for the density of states): 54 s on 16 vCPUs (Intel Xeon).", "Together these used 3.4 vCPU-hours."]}}